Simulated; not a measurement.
{"formula": "CeOBr2", "space_group": "P6_3/mmc", "property": "Bader charges", "method": {"name": "r²SCAN+rVV10, with Bader's analysis of the density", "program": "our DFT code", "known_error": "In our tests on over 100 crystals, our DFT code's and VASP's mean charges of an element differed by 0.01 e in the median, and by about 0.3 e at most, in perchlorates, where our DFT code's match a calculation with all the electrons."}, "notes": ["A Bader charge is not an oxidation state: in a salt it's usually smaller, and in an alloy it also counts how the atoms share the space.", "Our own script averages the atoms' charges, and gives any maximum of the density on a bond between two like atoms of a non-metal or metalloid to those atoms."], "caution": "The crystal's structure or ground state is in some doubt; see the notes after the results.", "values": {"mean_charges_e": {"Ce": 2.22, "O": -1.14, "Br": -0.54}, "mean_basin_volumes_Å3": {"Ce": 16.6, "O": 11.5, "Br": 32.9}}, "structure": {"cell": {"a": 3.865, "c": 14.518}, "sites": [["Ce", "2b", 0, 0, 0.25], ["O", "2c", "1/3", "2/3", 0.25], ["Br", "4f", "1/3", "2/3", 0.6056]], "relaxed_in": "r²SCAN+rVV10", "starting_structure": "a calculated one, made by putting other elements into a structure from the Materials Project or the Crystallography Open Database and relaxing it with the learned potential PET-OMat"}, "ground_state": {"method": "r²SCAN+rVV10", "program": "our DFT code", "energy_above_hull_meV_per_atom": 5, "magnetic_order": "none"}, "notes_on_the_results": {"notes": ["The remaining notes are on the crystal's structure and ground state.", "The crystal lies 5 meV per atom above another structure of this formula, one built by analogy with a form of CeBr₂Cl, in space group P2_1/m.", "At its size, the gap in r²SCAN+rVV10 is typically 20 to 40% too narrow, by our tests, and can be under half the real one."]}, "run_times": {"this_property": ["Our DFT code, r²SCAN+rVV10 single point with Bader charges (8 atoms, 300 k-points): 33 s on 4 vCPUs (Intel Xeon)."]}}